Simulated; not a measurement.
{"fragment": "SiHCl2", "formula": "SiHCl2", "covered_by": "Cl*, 14 in the cell, or 8.9 a nm²", "face": "IrSi(011)", "about": "Part of a network of reactions for the thermal atomic layer deposition of IrSi on itself. The slab was cut from the crystal at rev-vdW-DF2's lattice (a = 5.556, b = 3.295, c = 6.265 Å), and is 7.4 Å thick, with its lowest 50% of atoms held and Si outermost. In rev-vdW-DF2 it had the lowest surface energy, by only 1 to 3%, of 38 endings of 9 low-index faces that aren't polar, each in its smallest cell, at chemical potentials midway between those of the film's equilibria with its two neighbouring solids. In rev-vdW-DF2's tests of this slab with Cl, CO and an adatom, a finer k-mesh than the energies' moved an energy of adsorption by up to 0.03 eV (1.6%), and more held layers by 0.07 eV (4.1%), where the percentages are of those energies' mean size.", "method": "Plane-wave PAW DFT in our DFT code. rev-vdW-DF2 made the structures and vibrations, from starts that learned potentials proposed, and r²SCAN+rVV10, optB88-vdW and RPBE are single points on those structures. optB88-vdW is close kin to rev-vdW-DF2, so their agreement shows little. RPBE has no dispersion, so it binds large fragments too weakly, to the slab and to each other. A star marks what is adsorbed. Energies are electronic, with no zero-point energy unless they say so. PET-MAD ran with D3 dispersion. The slab is Ir48Si48, with its lowest 48 atoms held, in a cell of 1.57 nm² by 25 Å, with a dipole correction. Its k-mesh is 2×2 shifted for structures and 2×2 shifted for energies, which are extrapolated from a Gaussian smearing of 0.2 eV. Each energy had a search for lower electronic states. rev-vdW-DF2's also tested for a magnet, and the other methods have spin only where it found one. In a bond or a structure the slab's atoms are marked (s) and the layer's (l), and z is from the slab's highest atom under the layer alone. Atoms count as bonded within 1.22 times the sum of their covalent radii plus 0.1 Å, and hollows of different stacking aren't told apart. Wavenumbers are with the slab held still, so by the reduced mass the stretch of a bond to one of its atoms is too low, by up to about half where that atom is much the lighter. The layer is held still too, so the stretch of a heavy atom's bond to one of its light atoms can be several times too low. The layer's copies are spectators, and whatever the equation names is added to them. Every structure has that same count, which stay whole on the slab but are arranged anew, and its energy is taken against the layer alone, as its own search arranged it, which needn't be the lowest way. What is added can squeeze the spectators into the rest of a small cell, which can cost more than on a wide face at this coverage. Only a metal atom that is added, bare or in a complex, may bond to spectators, and not if one of its ligands is their like. Any other bond to one counts as another species, and so as another step. Whether such a layer would form, or last at a process's temperature, isn't tested here.", "the_layer_alone_in_rev-vdW-DF2": {"copies_by_their_bonds": {"Cl to 1 Si": 8, "Cl to 2 Ir": 6}}, "known_errors": ["Against 9 binding energies of H, O and small molecules on Ru, Rh and Ir, derived from measurements, the mean absolute error was 0.33 eV (29% of the mean size) in rev-vdW-DF2, 0.49 (43%) in r²SCAN+rVV10, 0.33 (29%) in optB88-vdW and 0.29 (25%) in RPBE. In rev-vdW-DF2, all of them were too strong. RPBE's error is mostly that of NH₃ and two alkanes, which it binds too weakly or not at all. In rev-vdW-DF2, 7 differences between them of over 0.2 eV (0.61 on average) were 25% off, and 100% had the right sign. So rev-vdW-DF2 missed our pass mark (0.2 eV and 25%, with differences under 50% off and 85% right in sign). Trends between faces are barely tested. No measured case had a halogen, a precursor or a large ligand, or was on Mo or a compound.", "That check is of clean faces. Among spectators only two values were checked, water's binding among O on Ru and CO's barrier to burning among O on Rh (with 0.44 of a layer, against the measured 0.5), and the mean absolute error was 0.18 eV (20% of the mean size) in rev-vdW-DF2, 0.33 (37%) in r²SCAN+rVV10, 0.18 (21%) in optB88-vdW and 0.27 (30%) in RPBE. These are too few for a pass.", "A lower arrangement may exist. A fragment that is no step's reactant has seldom had such a start.", "Of 161 random states and tops on covered faces, a search twice as long from another seed found one lower by over 0.1 eV for 29 (18%), by 1.12 eV at most, and only a higher one for 25. It found one for 1 of the 2 that had none.", "In 14 random cases with no spin in the narrower cells, VASP's r²SCAN+rVV10 gave the saddles' heights over their two ends within 0.008 eV of this program's on average (1.0% of their mean size), and 0.04 eV at worst."], "search": "The learned potential PET-MAD relaxed 64 starts, and then 32 changes to the lowest. Some were set aside, as it bonded to a spectator (21 starts); a spectator rose out of contact with the slab (13 starts); it broke up (8 starts). Another learned potential relaxed the lowest again. DFT relaxed 3 of the proposed structures.", "reaction": "2 HCl(g) + SiH4(g) → SiHCl2* + 2.5 H2(g)", "its_energy_eV": {"covered": {"rev-vdW-DF2": -2.04, "r²SCAN+rVV10": -2.18, "optB88-vdW": -1.98, "RPBE": -0.12, "range": "2.06 eV, 130% of their mean size (0.20 eV without RPBE)", "signs": "agree"}, "clean": {"rev-vdW-DF2": -3.3, "r²SCAN+rVV10": -3.62, "optB88-vdW": -3.23, "RPBE": -2.3}}, "rise_from_the_clean_face_eV": {"rev-vdW-DF2": 1.26, "r²SCAN+rVV10": 1.45, "optB88-vdW": 1.25, "RPBE": 2.17, "range": "0.92 eV, 60% of their mean size (0.20 eV without RPBE)", "signs": "agree"}, "in_rev-vdW-DF2": {"bonded": "Si to 2 Ir; H to 1 Ir; Cl to 1 Si", "bonded_on_the_clean_face": "Si to 2 Ir; H to 1 Ir; Cl to 1 Si", "bonds_to_the_slab_Å": {"Si2–Ir(s)": [2.31, 2.53], "H3–Ir(s)": [1.81], "Cl4–Si(s)": [2.23]}, "own_bonds_Å": {"Cl1–Si2": 2.04, "Si2–H3": 1.64, "Si2–Cl4": 2.38}, "bader_charge_e": 0.24, "bader_charges_e": {"Cl1": -0.68, "Si2": 2.03, "H3": -0.44, "Cl4": -0.67}, "work_function_eV": {"the_layer_alone": 5.97, "with_it": 5.74}, "to_the_nearest_spectators_Å": ["H3–Cl(l) 2.60", "Cl4–Cl(l) 3.20", "Cl1–Cl(l) 3.26"], "structure_Å": "Cl1 0.00 0.00 2.97; Si2 -0.14 -0.82 1.10; H3 -1.77 -0.82 0.96; Cl4 0.30 -2.99 1.96; Ir(s) 0.82 -1.03 -0.99; Ir(s) -1.77 -0.01 -0.66; Si(s) 0.60 -3.35 -0.22; Cl(l) -4.11 -0.54 2.06; Cl(l) -2.68 -3.58 0.96; Cl(l) -1.89 2.51 2.09"}, "doubts": ["Some of these results are doubtful; see the notes after them."], "notes_on_the_results": {"doubts": ["In rev-vdW-DF2 2 of 3 starts of SiHCl2* didn't stay as they were. The lowest of those became SiHCl* + Cl*, 0.02 eV above the given state, which may be short-lived.", "In rev-vdW-DF2 4 of 5 starts of SiHCl2* on the clean face didn't stay as they were. The lowest of those became SiHCl* + Cl*, 0.48 eV below the given state, which may be short-lived."]}, "run_times": ["a search for a fragment's layers with the learned potential PET-MAD (120 atoms): 4,595 s on 16 vCPUs (AMD EPYC).", "anneals by molecular dynamics, and relaxations with a learned potential, and not DFT (110 atoms): 106 s on one shared H100.", "relaxations with a learned potential, and not DFT, 2 runs (110 to 114 atoms): 1 s each on one shared H100.", "rev-vdW-DF2 relaxation of a slab in our DFT code, 8 runs (110 to 114 atoms): 137 to 497 s each on 16 vCPUs (AMD EPYC, Intel Xeon).", "rev-vdW-DF2 single point on a slab in our DFT code, with a search for lower electronic states, 4 runs (110 to 114 atoms): 48 to 633 s each on 16 vCPUs (AMD EPYC, Intel Xeon).", "a search for a fragment's poses with the learned potential PET-MAD (100 atoms): 554 s on 16 vCPUs (AMD EPYC).", "a search for a fragment's poses among spectators with the learned potential PET-MAD (114 atoms): 356 s on 16 vCPUs (AMD EPYC).", "r²SCAN+rVV10 single point on a slab in our DFT code, with a search for lower electronic states, 2 runs (110 to 114 atoms): 156 to 424 s each on 16 vCPUs (AMD EPYC, Intel Xeon).", "optB88-vdW single point on a slab in our DFT code, with a search for lower electronic states, 2 runs (110 to 114 atoms): 41 to 45 s each on 16 vCPUs (AMD EPYC).", "RPBE single point on a slab in our DFT code, with a search for lower electronic states, 2 runs (110 to 114 atoms): 31 to 34 s each on 16 vCPUs (AMD EPYC).", "rev-vdW-DF2 force constants of an adsorbate by finite differences in our DFT code (114 atoms): 1,426 s on 16 vCPUs (Intel Xeon)."]}